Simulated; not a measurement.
{"formula": "V2NiGe", "space_group": "P2_1/m", "property": "Bader charges", "method": {"name": "r²SCAN, with Bader's analysis of the density", "program": "our DFT code", "known_error": "In our tests on over 100 crystals, our DFT code's and VASP's mean charges of an element differed by 0.01 e in the median, and by about 0.3 e at most, in perchlorates, where our DFT code's match a calculation with all the electrons."}, "notes": ["A Bader charge is not an oxidation state: in a salt it's usually smaller, and in an alloy it also counts how the atoms share the space.", "Our own script averages the atoms' charges, and gives any maximum of the density on a bond between two like atoms of a non-metal or metalloid to those atoms.", "Electrons between the atoms, as in an electride, count as an atom's unless the density has a maximum there.", "The remaining notes are on the crystal's structure and ground state.", "r²SCAN can give a metal moments that are too large, or that the real one lacks, and can choose the wrong order."], "caution": "The crystal's structure or ground state is in some doubt; see the notes after the results.", "structure": {"cell": {"a": 5.176, "b": 4.164, "c": 5.191, "beta": 114.54}, "sites": [["V", "2e", 0.1288, 0.25, 0.3536], ["V", "2e", 0.6353, 0.25, 0.3534], ["Ni", "2e", 0.1754, 0.25, 0.8562], ["Ge", "2e", 0.6765, 0.25, 0.8556]], "relaxed_in": "r²SCAN", "starting_structure": "a calculated one from the Alexandria database"}, "values": {"mean_charges_e": {"V": 0.72, "Ni": -0.67, "Ge": -0.77}, "mean_basin_volumes_Å3": {"V": 10.8, "Ni": 13.2, "Ge": 16.2}}, "ground_state": {"method": "r²SCAN", "program": "our DFT code", "energy_above_hull_meV_per_atom": 36, "magnetic_order": "antiferromagnetic", "kind_of_order_is_decided_in_this_method": false}, "notes_on_the_results": {"notes": ["The remaining notes are on the crystal's structure and ground state.", "The magnetic order is undecided, since the lowest states are too close to rank with confidence."]}, "run_times": {"this_property": ["Our DFT code, r²SCAN single point with Bader charges (16 atoms, 432 k-points, spin-polarised): 63 s on 16 vCPUs (AMD EPYC)."]}}